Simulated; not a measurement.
{"formula": "Ba5(BO3)3F", "space_group": "Pnma", "property": "the band gap in the modified Becke–Johnson potential, a semilocal stand-in for a hybrid", "method": {"name": "the mBJ potential, starting from the crystal as relaxed in r²SCAN", "program": "VASP 6.6.1", "run_in": "mBJ", "in_general": "Tran and Blaha's potential (2009) is made for gaps. It is self-consistent on the ground state's structure and magnetic order, without spin–orbit coupling. In our tests against measured gaps, it erred by 0.2 eV without bias for 29 common s–p semiconductors, where r²SCAN was 0.55 too low. mBJ averaged 0.7 too low for wide-gap insulators, 0.4 for empty d shells and 1.3 for copper(I). Open d shells can be far off. VASP gives the potential and its levels, and our own scripts find the band edges.", "caveats": ["The authors of mBJ fitted its two parameters to the measured band gaps of 23 solids, and this crystal may have been among them."]}, "structure": {"cell": {"a": 7.634, "b": 14.835, "c": 10.304}, "sites": [["Ba", "4c", 0.2125, 0.25, 0.021], ["Ba", "8d", 0.0258, 0.6103, 0.2525], ["Ba", "8d", 0.2463, 0.1194, 0.3739], ["B", "4c", 0.2212, 0.25, 0.6145], ["B", "8d", 0.1986, 0.0403, 0.0602], ["O", "4c", 0.067, 0.25, 0.5452], ["O", "4c", 0.2194, 0.25, 0.7493], ["O", "4c", 0.3801, 0.25, 0.5507], ["O", "8d", 0.0919, 0.0892, 0.1429], ["O", "8d", 0.2211, 0.0374, 0.6048], ["O", "8d", 0.2252, 0.0681, 0.9332], ["F", "4c", 0.3958, 0.25, 0.2356]], "relaxed_in": "r²SCAN", "starting_structure": "a measured one from the Crystallography Open Database"}, "values": {"band_gap_in_mBJ_in_eV": 6.23, "excess_of_the_least_direct_gap_over_the_band_gap_in_mBJ_in_eV": 0}, "notes_on_the_results": {"notes": ["Band gap in mBJ, by VASP, on the structure that r²SCAN gave: 6.23 eV, direct, at Γ.", "The potential's strength c, which follows from the cell's mean of |∇ρ|/ρ, is 1.40. Becke and Johnson's own potential has c = 1.", "Band gap in r²SCAN itself, by our DFT code in the ground state: 4.63 eV, direct, at Γ."]}, "run_times": {"this_calculation": ["VASP, mBJ ground state and band-edge search (72 atoms, 12 k-points): 74 min on 16 vCPUs (AMD EPYC)."]}}